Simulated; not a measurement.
{"fragment": "Rh(acac)(cod)", "formula": "RhC13H19O2", "covered_by": "H*, 20 in the cell, or 11.2 a nm²", "abbreviations": {"acac": "acetylacetonate, C5H7O2", "cod": "1,5-cyclooctadiene, C8H12"}, "face": "Rh(211)", "about": "Part of a network of reactions for the thermal atomic layer deposition of Rh on itself. The slab was cut from the crystal at rev-vdW-DF2's lattice (a = 3.811 Å), and is 8.4 Å thick, with its lowest 50% of atoms held. It has (111) terraces three atoms wide, between (100) steps. In rev-vdW-DF2's tests of this slab with Cl, CO and an adatom, a finer k-mesh than the energies' moved an energy of adsorption by up to 0.02 eV (1.3%), a wider cell (where the site was the same) by 0.006 eV (0.4%), and more held layers by 0.03 eV (1.7%), where the percentages are of those energies' mean size. The clean slab has no moment in rev-vdW-DF2, but r²SCAN+rVV10 has a magnetic state that is 2 meV an atom lower, which isn't used.", "method": "Plane-wave PAW DFT in our DFT code. rev-vdW-DF2 made the structures and vibrations, from starts that learned potentials proposed, and r²SCAN+rVV10, optB88-vdW and RPBE are single points on those structures. optB88-vdW is close kin to rev-vdW-DF2, so their agreement shows little. RPBE has no dispersion, so it binds large fragments too weakly, to the slab and to each other. A star marks what is adsorbed. Energies are electronic, with no zero-point energy unless they say so. PET-MAD ran with D3 dispersion. The slab is Rh120, with its lowest 60 atoms held, in a cell of 1.78 nm² by 32.5 Å, with a dipole correction. Its k-mesh is 2×2 shifted for structures and 2×2 shifted for energies, which are extrapolated from a Gaussian smearing of 0.2 eV. Each energy had a search for lower electronic states. rev-vdW-DF2's also tested for a magnet, and the other methods have spin only where it found one. In a bond or a structure the slab's atoms are marked (s) and the layer's (l), and z is from the slab's highest atom under the layer alone. Atoms count as bonded within 1.22 times the sum of their covalent radii plus 0.1 Å, and hollows of different stacking aren't told apart. Wavenumbers are with the slab held still, so by the reduced mass the stretch of a bond to one of its atoms is too low, by up to about half where that atom is much the lighter. The layer is held still too, so the stretch of a heavy atom's bond to one of its light atoms can be several times too low. The layer's copies are spectators, and whatever the equation names is added to them. Every structure has that same count, which stay whole on the slab but are arranged anew, and its energy is taken against the layer alone, as its own search arranged it, which needn't be the lowest way. What is added can squeeze the spectators into the rest of a small cell, which can cost more than on a wide face at this coverage. Only a metal atom that is added, bare or in a complex, may bond to spectators, and not if one of its ligands is their like. Any other bond to one counts as another species, and so as another step. Whether such a layer would form, or last at a process's temperature, isn't tested here.", "the_layer_alone_in_rev-vdW-DF2": {"copies_by_their_bonds": {"H to 2 Rh": 10, "H to 3 Rh": 10}}, "known_errors": ["Against 9 binding energies of H, O and small molecules on Ru, Rh and Ir, derived from measurements, the mean absolute error was 0.33 eV (29% of the mean size) in rev-vdW-DF2, 0.49 (43%) in r²SCAN+rVV10, 0.33 (29%) in optB88-vdW and 0.29 (25%) in RPBE. In rev-vdW-DF2, all of them were too strong. RPBE's error is mostly that of NH₃ and two alkanes, which it binds too weakly or not at all. In rev-vdW-DF2, 7 differences between them of over 0.2 eV (0.61 on average) were 25% off, and 100% had the right sign. So rev-vdW-DF2 missed our pass mark (0.2 eV and 25%, with differences under 50% off and 85% right in sign). Trends between faces are barely tested. No measured case had a halogen, a precursor or a large ligand, or was on Mo or a compound.", "In all 26 whole reactions that were checked against tabulated enthalpies (of metal halides, carbonyls and RuO₄), all four methods put the way from the gaseous precursor to the film too far uphill, by a mean 1.6 to 1.9 eV a molecule (47% to 57% of the mean size). Their spread doesn't show this error, and how it's shared among the steps is unknown.", "That check is of clean faces. Among spectators only two values were checked, water's binding among O on Ru and CO's barrier to burning among O on Rh (with 0.44 of a layer, against the measured 0.5), and the mean absolute error was 0.18 eV (20% of the mean size) in rev-vdW-DF2, 0.33 (37%) in r²SCAN+rVV10, 0.18 (21%) in optB88-vdW and 0.27 (30%) in RPBE. These are too few for a pass.", "A lower arrangement may exist. A fragment that is no step's reactant has seldom had such a start.", "Of 161 random states and tops on covered faces, a search twice as long from another seed found one lower by over 0.1 eV for 29 (18%), by 1.12 eV at most, and only a higher one for 25. It found one for 1 of the 2 that had none.", "In 14 random cases with no spin in the narrower cells, VASP's r²SCAN+rVV10 gave the saddles' heights over their two ends within 0.008 eV of this program's on average (1.0% of their mean size), and 0.04 eV at worst."], "search": "The learned potential PET-MAD relaxed 56 starts, and then 64 changes to the lowest. The starts brought the free molecule down onto the layer or into a hole in it, or took its poses from the clean face, so a lower form may lie behind a barrier. One more had DFT's state on the clean face, held while the spectators settled. Another learned potential relaxed the lowest again. DFT relaxed 6 of the proposed structures.", "reaction": "Rh(acac)(cod)(g) → Rh(acac)(cod)*", "its_energy_eV": {"covered": {"rev-vdW-DF2": -2.23, "r²SCAN+rVV10": -3.06, "optB88-vdW": -2.06, "RPBE": 1.37, "range": "4.43 eV, 203% of their mean size (1.00 eV without RPBE)", "signs": "differ, but only by RPBE's"}, "clean": {"rev-vdW-DF2": -3.51, "r²SCAN+rVV10": -4.26, "optB88-vdW": -3.45, "RPBE": -0.16}}, "rise_from_the_clean_face_eV": {"rev-vdW-DF2": 1.28, "r²SCAN+rVV10": 1.19, "optB88-vdW": 1.4, "RPBE": 1.53, "range": "0.34 eV, 25% of their mean size (0.21 eV without RPBE)", "signs": "agree"}, "entrance": "PET-MAD pressed the molecule through the layer onto the slab and lifted it off in several ways, and DFT relaxed only the highest point of the lowest one or two, with the height of its centre held and springs that keep its bonds from stretching far, which can raise it. A point whose layer then moved by over 0.8 Å is passed over, so the easiest way in may be lower. It lay 3.5 Å from the slab, and at -0.54 eV against the free molecule in rev-vdW-DF2. So no clear barrier over the gas was seen, but the potential may hide one further in.", "in_rev-vdW-DF2": {"bonded": "Rh to 5 Rh; C to 1 Rh (×3); O to 1 Rh (×2); C to 2 Rh; H to 1 Rh", "bonded_on_the_clean_face": "Rh to 5 Rh; C to 1 Rh (×4); O to 1 Rh (×2); H to 1 Rh", "bonds_to_the_slab_Å": {"Rh1–Rh(s)": [2.64, 2.68, 2.88, 2.9, 2.91], "C6–Rh(s)": [2.29], "O7–Rh(s)": [2.13], "C8–Rh(s)": [2.17], "C10–Rh(s)": [2.28], "O15–Rh(s)": [2.07], "C18–Rh(s)": [2.11, 2.52], "H19–Rh(s)": [1.87]}, "own_bonds_Å": {"C2–C6": 1.51, "Rh1–O7": 2.23, "C6–O7": 1.34, "C6–C8": 1.44, "C8–C10": 1.46, "C10–C11": 1.51, "C10–O15": 1.31, "Rh1–C16": 2.09, "C16–C18": 1.48, "C18–H19": 1.17, "C18–C20": 1.52, "C20–C23": 1.54, "Rh1–C26": 2.25, "C23–C26": 1.51, "Rh1–C28": 2.15, "C26–C28": 1.41, "C28–C30": 1.52, "C16–C33": 1.53, "C30–C33": 1.54}, "bader_charge_e": -0.36, "bader_charges_e": {"Rh1": 0.37, "C2": 0.02, "C6": 0.57, "O7": -1.03, "C8": -0.11, "C10": 0.67, "C11": 0.01, "O15": -1.02, "C16": -0.06, "C18": -0.14, "C20": 0.05, "C23": 0.04, "C26": -0.09, "C28": -0.07, "C30": 0.05, "C33": 0.04}, "work_function_eV": {"the_layer_alone": 5.7, "with_it": 4.39}, "wavenumbers_cm-1": "53 63 73 84 91 105 139 140 144 156 176 184 194 220 226 239 257 267 285 307 314 327 348 358 389 395 429 446 479 488 513 556 562 600 625 673 761 780 794 797 820 842 845 859 860 918 931 947 957 959 978 985 986 994 1029 1039 1078 1117 1129 1154 1173 1187 1194 1205 1217 1238 1253 1259 1293 1306 1326 1334 1337 1344 1344 1348 1409 1412 1414 1418 1421 1422 1428 1432 1447 1454 2226 2821 2886 2898 2902 2911 2921 2924 2951 2966 2972 2978 2983 2994 3000 3019 3031 3037 3072", "to_the_nearest_spectators_Å": ["H19–H(l) 2.09", "H25–H(l) 2.28", "H5–H(l) 2.33"], "structure_Å": "Rh1 0.00 0.00 1.09; C2 2.97 -1.72 2.57; H3 3.87 -2.34 2.63; H4 2.63 -1.51 3.61; H5 2.18 -2.30 2.06; C6 3.24 -0.41 1.88; O7 2.18 0.29 1.45; C8 4.51 0.22 2.11; H9 5.26 -0.38 2.63; C10 4.77 1.66 2.08; C11 6.13 2.14 2.51; H12 6.16 2.16 3.62; H13 6.32 3.16 2.14; H14 6.93 1.47 2.16; O15 3.79 2.52 2.02; C16 -0.28 1.91 1.89; H17 0.26 2.57 1.18; C18 -1.75 2.09 1.77; H19 -1.94 3.23 1.67; C20 -2.60 1.59 2.93; H21 -2.20 2.04 3.86; H22 -3.62 1.98 2.82; C23 -2.66 0.06 3.05; H24 -2.88 -0.21 4.11; H25 -3.50 -0.31 2.46; C26 -1.43 -0.74 2.66; H27 -1.68 -1.78 2.42; C28 -0.14 -0.53 3.17; H29 0.49 -1.42 3.26; C30 0.20 0.64 4.07; H31 -0.60 0.76 4.81; H32 1.12 0.42 4.64; C33 0.40 1.94 3.26; H34 1.48 2.09 3.07; H35 0.05 2.82 3.83; Rh(s) -0.16 1.38 -1.46; Rh(s) 0.39 -1.26 -1.46; Rh(s) 2.24 0.51 -0.67; Rh(s) -2.25 1.00 0.03; Rh(s) -1.72 -1.68 0.00; Rh(s) 4.60 -0.41 0.04; Rh(s) 4.14 2.30 -0.01; Rh(s) -2.79 3.61 0.05; H(l) -2.56 5.10 0.97; H(l) -4.10 0.61 0.46; H(l) 3.45 -3.38 0.43"}, "run_times": ["a search for a fragment's layers with the learned potential PET-MAD (162 atoms): 3,652 s on 16 vCPUs (AMD EPYC).", "anneals by molecular dynamics, and relaxations with a learned potential, and not DFT (140 atoms): 106 s on one shared H100.", "relaxations with a learned potential, and not DFT, 2 runs (140 to 175 atoms): 1 to 3 s each on one shared H100.", "rev-vdW-DF2 relaxation of a slab in our DFT code, 10 runs (140 to 175 atoms): 114 to 7,307 s each on 16 vCPUs (AMD EPYC, Intel Xeon).", "rev-vdW-DF2 single point on a slab in our DFT code, with a search for lower electronic states, 8 runs (140 to 175 atoms): 90 to 947 s each on 16 vCPUs (AMD EPYC, Intel Xeon).", "a search for a fragment's poses with the learned potential PET-MAD (155 atoms): 2,779 s on 16 vCPUs (AMD EPYC).", "a search for a fragment's poses among spectators with the learned potential PET-MAD, 2 runs (175 atoms): 2,094 to 2,927 s each on 16 vCPUs (AMD EPYC, Intel Xeon).", "a search for spectators' places around a held fragment with the learned potential PET-MAD (175 atoms): 403 s on 16 vCPUs (Intel Xeon).", "r²SCAN+rVV10 single point on a slab in our DFT code, with a search for lower electronic states, 4 runs (140 to 175 atoms): 353 to 1,105 s each on 16 vCPUs (AMD EPYC, Intel Xeon).", "optB88-vdW single point on a slab in our DFT code, with a search for lower electronic states, 4 runs (140 to 175 atoms): 137 to 618 s each on 16 vCPUs (AMD EPYC, Intel Xeon).", "RPBE single point on a slab in our DFT code, with a search for lower electronic states, 4 runs (140 to 175 atoms): 123 to 371 s each on 16 vCPUs (AMD EPYC, Intel Xeon).", "rev-vdW-DF2 force constants of an adsorbate by finite differences in our DFT code, 6 runs (175 atoms): 1,757 to 5,772 s each on 16 vCPUs (AMD EPYC, Intel Xeon).", "rev-vdW-DF2 relaxation with a molecule's height held in our DFT code, with the learned potential PET-MAD choosing the steps, 2 runs (175 atoms): 1,027 to 1,126 s each on 16 vCPUs (AMD EPYC)."]}